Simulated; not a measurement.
{"formula": "V3Ir", "space_group": "Pm-3n", "property": "sound speeds, the Debye temperature, and rough estimates of the thermal conductivity", "method": {"name": "Christoffel's equation for sound, starting from the crystal as relaxed in r²SCAN+rVV10", "program": "dft", "run_in": "r²SCAN+rVV10", "by_quantity": ["Debye temperature, longitudinal speed of sound, transverse speed of sound: r²SCAN+rVV10, from the elastic constants"], "in_general": "The elastic constants, from strained cells in the ground state's own method, give the speeds and the Debye temperature. Cahill's model gives the conductivity of a glass, and Slack's formula a rough one for the crystal, with no scattering calculated and the anharmonicity guessed from Poisson's ratio. In our test on 51 measured crystals, with r²SCAN's elastic constants, Slack's was typically off by a factor of 2.6, either way. The ground state's own program gives the stresses. Our own scripts fit the elastic constants to them, and apply the published formulas."}, "values": {"longitudinal_sound_speed_of_a_polycrystal_in_km/s": 6.45, "shear_sound_speed_of_a_polycrystal_in_km/s": 3.58, "Debye_mean_of_the_sound_speeds_in_km/s": 3.97, "highest_sound_speed_in_any_direction_in_km/s": 6.83, "lowest_sound_speed_in_any_direction_in_km/s": 3.28, "acoustic_impedance_of_a_polycrystal_in_MRayl": 69.2, "Debye_temperature_from_the_elastic_constants_in_K": 498, "least_lattice_thermal_conductivity_at_300_K_by_Cahill's_model_in_W/(m_K)": 1.13, "lattice_thermal_conductivity_at_300_K_by_Slack's_formula_in_W/(m_K)": null}, "structure": {"cell": {"a": 4.745}, "sites": [["V", "6c", 0.25, 0, 0.5], ["Ir", "2a", 0, 0, 0]], "relaxed_in": "r²SCAN+rVV10", "starting_structure": "a measured one from the Crystallography Open Database"}, "notes_on_the_results": {"notes": ["Sound, from the elastic constants by the DFT code's r²SCAN+rVV10: in a polycrystal 6.45 km/s lengthwise and 3.58 in shear, from a bulk modulus of 263 GPa, a shear modulus of 137 GPa and a density of 10.73 g/cm³. Its acoustic impedance is 69.2 MRayl.", "The three waves' speeds in km/s are 6.83, 3.28 and 3.28 along a. Over all directions they range from 3.28 to 6.83.", "Debye temperature: 498 K, from a mean speed of 3.97 km/s, which is over the single crystal's directions and weights the slowest waves most.", "Cahill's model gives 1.13 W/(m K) at 300 K for the conductivity that its lattice would have as a glass, which is roughly the least that it could have.", "In r²SCAN+rVV10 it is a metal, whose electrons carry and scatter heat, so Slack's estimate is left out."]}, "run_times": {"this_calculation": ["r²SCAN+rVV10 relaxation in a fixed cell for the elastic constants, 2 runs (8 atoms, 14×14×14 k-mesh): 56 s (4 steps) and 84 s (3 steps) on 16 vCPUs."]}}